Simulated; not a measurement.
{"series": "Core levels after adsorption of the β-diketones on bare monoclinic ZrO₂(-111)", "what_changes": "the end groups", "about": "These values are gathered from the members' own records, and the series may have further members that aren't given here. A pair of members is compared in the methods that have both. The methods disagree on it if two put it in opposite orders, each by more than any stated margin, and it's otherwise too close to tell if one is within that margin. Signs are counted likewise. A percentage is null where the mean size is within the margin. Agreement between methods doesn't show that they're right.", "quantities": [{"quantity": "O 1s binding energy from the clean face's vacuum level, in eV", "methods_and_checks": ["Plane-wave PAW DFT in VASP 6.6.1, as the difference of total energies with and without a core hole, corrected on a surface for the hole's periodic images. Each functional takes the same structure, which r²SCAN+rVV10 in our DFT code relaxed, mostly from a learned potential's proposal. Each element's binding energies are tied to one measured line, so the functionals' agreement on their size shows little, and it's their changes between members that test them. The runs have a frozen core, and on our test molecules r²SCAN's 2p shifts of Al, Si, P and S were on average 6 to 7% larger than all-electron PySCF's, by up to 0.6 eV, and some metals' were off by as large a share or more. A small shift whose initial- and final-state parts nearly cancel can be off by a larger one. A member with unlike atoms of an element gives the sort that its note names. Unless the quantity names an element, that atom can be of another element from one member to the next, as the one that binds comes first. Outside metals each face has its own zero, its vacuum level, so a change of binding energy between faces includes that of their potentials, and spectra wouldn't show it as it stands. Members can differ in their site and coverage, and their own records have the known errors."], "members": [{"member": "Hacac", "note": "1s of O in Hacac, bonded to C, and to Zr of the surface; its sort is unchecked against measurements", "r²SCAN": 535.95, "HSE06": 535.88, "PBEsol": 536.09}, {"member": "Hhfac", "note": "1s of O in Hhfac, bonded to C, and to Zr of the surface; its sort is unchecked against measurements", "r²SCAN": 536.48, "HSE06": 536.42, "PBEsol": 536.56}], "agreement": {"margin": 0.1, "all methods": {"on_each_member's_sign": {"agree": 2, "disagree": 0}, "on_each_pair's_order": {"agree": 1, "disagree": 0}}, "HSE06 against r²SCAN": {"on_each_member's_sign": {"agree": 2, "disagree": 0}, "on_each_pair's_order": {"agree": 1, "disagree": 0}, "mean_difference": -0.065, "mean_absolute_difference_as_percent_of_the_mean_size": 0.0, "mean_absolute_difference_in_changes_between_members_as_percent_of_their_mean_size": 1.9}, "PBEsol against r²SCAN": {"on_each_member's_sign": {"agree": 2, "disagree": 0}, "on_each_pair's_order": {"agree": 1, "disagree": 0}, "mean_difference": 0.11, "mean_absolute_difference_as_percent_of_the_mean_size": 0.0, "mean_absolute_difference_in_changes_between_members_as_percent_of_their_mean_size": 11.3}}}, {"quantity": "shift of the named atom's line from the free molecule's, in eV", "methods_and_checks": ["Plane-wave PAW DFT in VASP 6.6.1, as the difference of total energies with and without a core hole, corrected on a surface for the hole's periodic images. Each functional takes the same structure, which r²SCAN+rVV10 in our DFT code relaxed, mostly from a learned potential's proposal. Each element's binding energies are tied to one measured line, so the functionals' agreement on their size shows little, and it's their changes between members that test them. The runs have a frozen core, and on our test molecules r²SCAN's 2p shifts of Al, Si, P and S were on average 6 to 7% larger than all-electron PySCF's, by up to 0.6 eV, and some metals' were off by as large a share or more. A small shift whose initial- and final-state parts nearly cancel can be off by a larger one. A member with unlike atoms of an element gives the sort that its note names. Unless the quantity names an element, that atom can be of another element from one member to the next, as the one that binds comes first. Outside metals each face has its own zero, its vacuum level, so a change of binding energy between faces includes that of their potentials, and spectra wouldn't show it as it stands. Members can differ in their site and coverage, and their own records have the known errors."], "members": [{"member": "Hacac", "note": "1s of O in Hacac, bonded to C, and to Zr of the surface; counted from free Hacac's O bonded to C; its sort is unchecked against measurements", "r²SCAN": -1.27, "HSE06": -1.31, "PBEsol": -1.24}, {"member": "Hhfac", "note": "1s of F in Hhfac, bonded to C, and to Zr of the surface; counted from free Hhfac's F bonded to C (the one at 694.42 eV in r²SCAN, 1.35 Å from its heavy neighbour); its sort is unchecked against measurements", "r²SCAN": -1.66, "HSE06": -1.7, "PBEsol": -1.7}], "agreement": {"margin": 0.1, "all methods": {"on_each_member's_sign": {"agree": 2, "disagree": 0}, "on_each_pair's_order": {"agree": 1, "disagree": 0}}, "HSE06 against r²SCAN": {"on_each_member's_sign": {"agree": 2, "disagree": 0}, "on_each_pair's_order": {"agree": 1, "disagree": 0}, "mean_difference": -0.04, "mean_absolute_difference_as_percent_of_the_mean_size": 2.7, "mean_absolute_difference_in_changes_between_members_as_percent_of_their_mean_size": 0.0}, "PBEsol against r²SCAN": {"on_each_member's_sign": {"agree": 2, "disagree": 0}, "on_each_pair's_order": {"agree": 1, "disagree": 0}, "mean_difference": -0.005, "mean_absolute_difference_as_percent_of_the_mean_size": 2.4, "mean_absolute_difference_in_changes_between_members_as_percent_of_their_mean_size": 17.9}}}, {"quantity": "C 1s binding energy from the clean face's vacuum level, in eV", "methods_and_checks": ["Plane-wave PAW DFT in VASP 6.6.1, as the difference of total energies with and without a core hole, corrected on a surface for the hole's periodic images. Each functional takes the same structure, which r²SCAN+rVV10 in our DFT code relaxed, mostly from a learned potential's proposal. Each element's binding energies are tied to one measured line, so the functionals' agreement on their size shows little, and it's their changes between members that test them. The runs have a frozen core, and on our test molecules r²SCAN's 2p shifts of Al, Si, P and S were on average 6 to 7% larger than all-electron PySCF's, by up to 0.6 eV, and some metals' were off by as large a share or more. A small shift whose initial- and final-state parts nearly cancel can be off by a larger one. A member with unlike atoms of an element gives the sort that its note names. Unless the quantity names an element, that atom can be of another element from one member to the next, as the one that binds comes first. Outside metals each face has its own zero, its vacuum level, so a change of binding energy between faces includes that of their potentials, and spectra wouldn't show it as it stands. Members can differ in their site and coverage, and their own records have the known errors."], "members": [{"member": "Hacac", "note": "1s of C in Hacac, bonded to O and 2 C, and to O of the surface; its sort is unchecked against measurements", "r²SCAN": 292.94, "HSE06": 293.1, "PBEsol": 292.95}, {"member": "Hhfac", "note": "1s of C in Hhfac, bonded to O and 2 C, and to O of the surface; its sort is unchecked against measurements", "r²SCAN": 293.77, "HSE06": 293.97, "PBEsol": 293.7}], "agreement": {"margin": 0.1, "all methods": {"on_each_member's_sign": {"agree": 2, "disagree": 0}, "on_each_pair's_order": {"agree": 1, "disagree": 0}}, "HSE06 against r²SCAN": {"on_each_member's_sign": {"agree": 2, "disagree": 0}, "on_each_pair's_order": {"agree": 1, "disagree": 0}, "mean_difference": 0.18, "mean_absolute_difference_as_percent_of_the_mean_size": 0.1, "mean_absolute_difference_in_changes_between_members_as_percent_of_their_mean_size": 4.8}, "PBEsol against r²SCAN": {"on_each_member's_sign": {"agree": 2, "disagree": 0}, "on_each_pair's_order": {"agree": 1, "disagree": 0}, "mean_difference": -0.03, "mean_absolute_difference_as_percent_of_the_mean_size": 0.0, "mean_absolute_difference_in_changes_between_members_as_percent_of_their_mean_size": 9.6}}}, {"quantity": "shift from the substrate's own line, of a surface atom that the species has changed, in eV", "methods_and_checks": ["Plane-wave PAW DFT in VASP 6.6.1, as the difference of total energies with and without a core hole, corrected on a surface for the hole's periodic images. Each functional takes the same structure, which r²SCAN+rVV10 in our DFT code relaxed, mostly from a learned potential's proposal. Each element's binding energies are tied to one measured line, so the functionals' agreement on their size shows little, and it's their changes between members that test them. The runs have a frozen core, and on our test molecules r²SCAN's 2p shifts of Al, Si, P and S were on average 6 to 7% larger than all-electron PySCF's, by up to 0.6 eV, and some metals' were off by as large a share or more. A small shift whose initial- and final-state parts nearly cancel can be off by a larger one. A member with unlike atoms of an element gives the sort that its note names. Unless the quantity names an element, that atom can be of another element from one member to the next, as the one that binds comes first. Outside metals each face has its own zero, its vacuum level, so a change of binding energy between faces includes that of their potentials, and spectra wouldn't show it as it stands. Members can differ in their site and coverage, and their own records have the known errors."], "members": [{"member": "Hacac", "note": "3d5/2 of surface Zr bonded to 6 O, and to O of the species; its sort is unchecked against measurements", "r²SCAN": 0.05, "HSE06": 0.06, "PBEsol": 0.03}, {"member": "Hhfac", "note": "3d5/2 of surface Zr bonded to 6 O, and to O of the species; its sort is unchecked against measurements", "r²SCAN": 0.13, "HSE06": 0.15, "PBEsol": 0.11}], "agreement": {"margin": 0.1, "all methods": {"on_each_member's_sign": {"agree": 1, "disagree": 0, "too_close_to_tell": 1}, "on_each_pair's_order": {"agree": 0, "disagree": 0, "too_close_to_tell": 1}}, "HSE06 against r²SCAN": {"on_each_member's_sign": {"agree": 1, "disagree": 0, "too_close_to_tell": 1}, "on_each_pair's_order": {"agree": 0, "disagree": 0, "too_close_to_tell": 1}, "mean_difference": 0.015, "mean_absolute_difference_as_percent_of_the_mean_size": null, "mean_absolute_difference_in_changes_between_members_as_percent_of_their_mean_size": null}, "PBEsol against r²SCAN": {"on_each_member's_sign": {"agree": 1, "disagree": 0, "too_close_to_tell": 1}, "on_each_pair's_order": {"agree": 0, "disagree": 0, "too_close_to_tell": 1}, "mean_difference": -0.02, "mean_absolute_difference_as_percent_of_the_mean_size": null, "mean_absolute_difference_in_changes_between_members_as_percent_of_their_mean_size": null}}}]}